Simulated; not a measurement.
{"formula": "Tl2ThSe3", "space_group": "C2/m", "property": "relaxed structure and formation energy", "method": {"name": "r²SCAN+rVV10", "program": "our DFT code"}, "notes": ["A learned potential took the relaxation's first steps, and DFT finished it. No distortion of lower symmetry was looked for, except any that an order of spins or orbitals brings, so the crystal may be unstable against one.", "The values with spin–orbit coupling rest on a further run, with no atom moved. All the others leave it out. In our tests on ThN and ThTe, the coupling raised the formation energy by 0.01 eV per atom in our DFT code, but by 0.06 and 0.03 in VASP.", "The hull is built from a list of measured and predicted phases of these elements, in the same method. Most of those were relaxed by a learned potential and then loosely by DFT, which in a few left the potential's cell as it was.", "In our tests the cohesive energies of Th to Cm missed by up to 1 eV per atom.", "Without spin–orbit coupling, which lowers free atoms of Tl, Pb, Bi and Po, the cohesive energy is too high.", "A label such as Tl1 counts that element's sites, in the structure's order.", "The formation energy is relative to hcp Tl, fcc Th and trigonal Se.", "Our list of phases has no other structure of this formula, so none was compared.", "Thorium has no stable isotope, so this crystal is radioactive.", "The gap in r²SCAN+rVV10 is typically 20 to 30% too narrow, by our tests.", "With spin–orbit coupling a gap in r²SCAN+rVV10 is usually too narrow, so it needn't be nearer the real one than the gap without."], "structure": {"cell": {"a": 7.654, "b": 13.019, "c": 7.952, "beta": 107.73}, "sites": [["Tl", "2a", 0, 0, 0], ["Tl", "2d", 0, 0.5, 0.5], ["Tl", "4g", 0, 0.3472, 0], ["Th", "4h", 0, 0.1687, 0.5], ["Se", "4i", 0.2025, 0, 0.7075], ["Se", "8j", 0.2397, 0.185, 0.2758]], "relaxed_in": "r²SCAN+rVV10", "before_relaxation": {"source": "a calculated one from the Alexandria database", "space_group": "C2/m", "cell": {"a": 7.717, "b": 13.208, "c": 8.085, "beta": 107.93}, "sites": [["Tl", "2a", 0, 0, 0], ["Tl", "2d", 0, 0.5, 0.5], ["Tl", "4g", 0, 0.3442, 0], ["Th", "4h", 0, 0.168, 0.5], ["Se", "4i", 0.2, 0, 0.7066], ["Se", "8j", 0.2402, 0.186, 0.2809]]}}, "values": {"formation_energy_eV_per_atom": -1.264, "energy_above_hull_meV_per_atom": 0, "cohesive_energy_eV_per_atom": 4.46, "band_gap_eV": 2.02, "gap_is_direct": false, "least_direct_gap_eV": 2.24, "density_g_per_cm3": 7.72, "volume_Å3_per_atom": 31.45, "magnetic_order": "none", "formation_energy_with_spin_orbit_eV_per_atom": -1.216, "band_gap_with_spin_orbit_eV": 1.84, "least_direct_gap_with_spin_orbit_eV": 2.02, "dimensions_of_bonding": 3, "is_polar": false, "nearest_neighbours_Å": {"Th–Se": 2.9, "Tl–Se": 3.16}, "neighbours": {"Tl1": "6 Se (2 at 3.16 and 4 at 3.39 Å) [TlSe₆ octahedron, angles 79 to 101°]", "Tl2": "6 Se (2 at 3.19 and 4 at 3.28 Å) [TlSe₆ octahedron, angles 83 to 97°]", "Tl3": "6 Se (2 at 3.19, 2 at 3.37 and 2 at 3.41 Å) [TlSe₆ octahedron, angles 78 to 108°]", "Th": "6 Se (2 at 2.90 and 4 at 2.93 Å) [ThSe₆ octahedron, angles 81 to 99°]", "Se1": "2 Th at 2.90 Å and 4 Tl (1 at 3.16, 1 at 3.19 and 2 at 3.37 Å)", "Se2": "2 Th at 2.93 Å and 4 Tl at 3.19 to 3.41 Å"}, "shortest_distances_of_other_pairs_Å": {"Tl–Tl": 3.98}, "lowest_mixture_of_other_formulas": [{"formula": "Tl4ThSe4", "space_group": "C2/m", "share_of_atoms": 0.75, "formation_energy_eV_per_atom": -1.002, "structure_is_from": "Alexandria"}, {"formula": "ThSe2", "space_group": "Pnma", "share_of_atoms": 0.25, "formation_energy_eV_per_atom": -2.036, "structure_is_from": "the Materials Project"}], "energy_above_that_mixture_meV_per_atom": -4}, "notes_on_the_results": {"notes": ["Through their 6 Se, Tl1 and Tl3 each share edges with 8 Tl and 4 Th, and corners with 2 Tl (Tl–Se–Tl 165 to 170°) and 4 Th. Through its 6 Se, Tl2 shares edges with 6 Tl and 6 Th, and corners with 6 Tl (Tl–Se–Tl 165 to 170°). Through its 6 Se, Th shares edges with 9 Tl and 3 Th, and corners with 6 Tl.", "The relaxed crystal is itself among the listed phases, one from Alexandria.", "No moments survive from a start with parallel spins.", "The band gap is indirect, from the zone-boundary point k = (0, 0, 0.5) to the zone-boundary point k = (0.5, 0.5, −0.5). The least direct gap lies at the zone-boundary point k = (0, 1, 0). Here k is in the reciprocal axes of the conventional cell."], "on_the_method": {"known_error": "On compounds with a large volume per atom in our tests, it missed measured formation enthalpies by 0.06 eV per atom and volumes by 1.7% on average. Its competing phases and elements may have used any of our builds. Put on one zero, their energies agreed within 0.13 meV per atom in nine of ten, but about one magnetic run in fifty ended in another state."}}, "run_times": {"relaxation_and_ground_state": ["The learned potential PET-MAD, first guess at the structure, which DFT may not use (12 atoms): 19 s on 4 vCPUs (AMD EPYC).", "Our DFT code, r²SCAN+rVV10 single point, 2 runs (12 atoms, 3×3×3 k-mesh): 9 s and 16 s (spin-polarised) on 4 vCPUs (Intel Xeon).", "Our DFT code, r²SCAN+rVV10 relaxation, 2 runs (12 atoms): 13 s (96 k-points, 2 steps) and 21 s (3×3×3 k-mesh, 7 steps) on 16 vCPUs (Intel Xeon).", "Our DFT code, r²SCAN+rVV10 single point with band energies, 2 runs (12 atoms, 3×3×3 k-mesh): 7 s (bands at 42 k-points) and 10 s (bands at 72 k-points) on 16 vCPUs (Intel Xeon).", "Our DFT code, r²SCAN+rVV10+SOC single point with band energies, 2 runs (12 atoms, 3×3×3 k-mesh): 20 s (bands at 10 k-points) and 27 s (with a search for the band edges over many further k-points) on 16 vCPUs (Intel Xeon).", "Together these used 29 vCPU-minutes."]}}